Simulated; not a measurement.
{"formula": "RhSbP", "space_group": "P2_1/c", "property": "Seebeck coefficient against doping and temperature", "of": {"carriers": "electrons"}, "method": {"name": "Boltzmann equation at a constant relaxation time, on HSE06's bands with spin–orbit coupling, as our own script fitted them to its levels and r²SCAN's", "program": "The DFT code and BoltzTraP2 26.3.1", "known_error": "In our tests on 16 doped crystals with gaps under 1 eV in r²SCAN, it missed 66 measured coefficients by 20 μV/K in the median, and nine in ten by under 70."}, "notes": ["BoltzTraP2 interpolated the bands from 576 k-points that symmetry leaves distinct, and misses further points near the edges by about 2 meV.", "Each mass is that of one parabolic band with as many electrons and the same conductivity or Seebeck coefficient. Those are of the electrons alone, and count the undoped crystal's own among them.", "The values without an axis are for grains of all orientations side by side. In so low a symmetry the axes are the conductivity's principal ones, which are found anew at each doping and temperature.", "While one sign of carrier conducts, the coefficient depends on how the relaxation time changes with energy, and not on its length. The second set of values has scattering in proportion to the density of states, which in doped crystals missed measurements by more, nearly always falling short, and sometimes had the wrong sign.", "Doping only moves the Fermi level in the static crystal's bands, which is crude at 10²¹ per cm³. Phonon drag and polarons are left out, and whether the crystal can be so doped or so heated isn't calculated."], "caution": "Some of these results are doubtful; see the notes after them.", "values": {"net_doping_per_cm3": [1e+18, 1e+19, 1e+20, 1e+21], "seebeck_coefficient_microvolt_per_K": {"300 K": [-541, -346, -171, -84], "600 K": [-651, -480, -291, -139], "900 K": [61, -444, -353, -176]}, "seebeck_coefficient_with_scattering_by_density_of_states_microvolt_per_K": {"300 K": [-467, -273, -99, -34], "600 K": [-519, -374, -187, -72], "900 K": [239, -271, -256, -113]}, "seebeck_coefficient_by_axis_microvolt_per_K": {"best conducting": {"300 K": [-526, -330, -154, -79], "600 K": [-629, -454, -268, -133], "900 K": [118, -440, -337, -168]}, "second": {"300 K": [-576, -381, -213, -93], "600 K": [-703, -529, -334, -148], "900 K": [183, -477, -374, -182]}, "third": {"300 K": [-575, -378, -193, -84], "600 K": [-650, -498, -305, -144], "900 K": [-192, -408, -364, -184]}}, "conductivity_over_relaxation_time_1e18_per_ohm_m_s": {"300 K": [0.039, 0.39, 3.9, 33], "600 K": [0.037, 0.36, 3.5, 32], "900 K": [0.2, 0.37, 3.2, 30]}, "conductivity_over_relaxation_time_by_axis_1e18_per_ohm_m_s": {"best conducting": {"300 K": [0.081, 0.81, 7.6, 53], "600 K": [0.063, 0.62, 5.9, 49], "900 K": [0.3, 0.56, 5.0, 45]}, "second": {"300 K": [0.019, 0.19, 2.1, 26], "600 K": [0.026, 0.26, 2.7, 27], "900 K": [0.16, 0.32, 2.8, 27]}, "third": {"300 K": [0.018, 0.18, 2.1, 20], "600 K": [0.021, 0.2, 2.0, 20], "900 K": [0.14, 0.23, 2.0, 19]}}, "undoped_seebeck_coefficient_microvolt_per_K": {"600 K": 252, "900 K": 182}, "undoped_seebeck_coefficient_with_scattering_by_density_of_states_microvolt_per_K": {"600 K": 440, "900 K": 304}, "undoped_seebeck_coefficient_by_axis_microvolt_per_K": {"best conducting": {"600 K": 257, "900 K": 241}, "second": {"600 K": 425, "900 K": 286}, "third": {"600 K": -6, "900 K": -87}}, "undoped_conductivity_over_relaxation_time_1e18_per_ohm_m_s": {"600 K": 0.0097, "900 K": 0.21}, "undoped_conductivity_over_relaxation_time_by_axis_1e18_per_ohm_m_s": {"best conducting": {"600 K": 0.015, "900 K": 0.33}, "second": {"600 K": 0.008, "900 K": 0.17}, "third": {"600 K": 0.0056, "900 K": 0.14}}, "undoped_carriers_of_each_sign_per_cm3": {"600 K": 8.8e+16, "900 K": 2.2e+18}, "fermi_level_above_the_conduction_band_bottom_eV": {"300 K": [-0.09, -0.03, 0.05, 0.18], "600 K": [-0.25, -0.14, -0.01, 0.16], "900 K": [-0.37, -0.27, -0.09, 0.13]}, "conductivity_mass_in_electron_masses": {"300 K": [0.72, 0.72, 0.72, 0.85], "600 K": [0.78, 0.79, 0.8, 0.88], "900 K": [0.86, 0.86, 0.87, 0.93]}, "seebeck_mass_in_electron_masses": {"300 K": [1.4, 1.5, 1.6, 2.9], "600 K": [2.1, 2.1, 2.2, 2.8], "900 K": [2.4, 2.4, 2.4, 2.6]}, "highest_power_factor_over_relaxation_time_1e10_W_per_m_K2_s": {"300 K": 23, "600 K": 62, "900 K": 94}, "doping_at_that_power_factor_per_cm3": {"300 K": 9e+20, "600 K": 1e+21, "900 K": 1e+21}, "seebeck_coefficient_at_that_power_factor_microvolt_per_K": {"300 K": -87, "600 K": -139, "900 K": -176}, "with_a_coefficient_of_at_least_100_microvolt_per_K": {"highest_power_factor_over_relaxation_time_1e10_W_per_m_K2_s": {"300 K": 22}, "doping_at_that_power_factor_per_cm3": {"300 K": 6e+20}, "seebeck_coefficient_at_that_power_factor_microvolt_per_K": {"300 K": -100}}, "gap_of_these_bands_eV": 0.71}, "structure": {"cell": {"a": 6.239, "b": 6.199, "c": 6.256, "beta": 113.52}, "sites": [["Rh", "4e", 0.2058, 0.0158, 0.2032], ["Sb", "4e", 0.3421, 0.6237, 0.1402], ["P", "4e", 0.1488, 0.1364, 0.8273]], "relaxed_in": "r²SCAN", "starting_structure": "a calculated one from the Alexandria database"}, "ground_state": {"method": "r²SCAN", "program": "dft", "energy_above_hull_meV_per_atom": 0, "magnetic_order": "none"}, "notes_on_the_results": {"notes": ["The bands are r²SCAN's, corrected by a fit to HSE06's own levels at 51 k-points. Near the edges the fit misses a point that is left out of it by about 10 meV, on average.", "The bands have a gap of 0.71 eV, against a gap of 0.50 eV in r²SCAN with spin–orbit coupling. HSE06 was made self-consistent on a thin k-mesh, which can widen a narrow gap by about 0.05 eV.", "Within 0.3 eV of their bottom, the conduction bands have minima at the zone-boundary point k = (0.5, 0, 0) (one valley), at the zone-boundary point k = (0.5, 0.5, −0.5) (one valley, 0.03 eV higher), at the zone-boundary point k = (0.5, 0.5, −0.5) (one valley, 0.16 eV higher) and at a point near k = (0.26, 0.5, 0.19) (2 valleys, 0.22 eV higher). Here k is in the reciprocal axes of the conventional cell. Valleys with a barrier of under 15 meV between them count as one.", "The undoped crystal's own electrons and holes change the coefficient by 10 μV/K or more up to 10¹⁸ per cm³ at 600 K and up to 10¹⁹ at 900 K, and the second set's often at heavier doping and lower temperature too. Those values, of which some even have their sign reversed, hang on the gap, and on giving electrons and holes the same relaxation time.", "The undoped values hang on the gap, and the coefficient above all on the assumption that electrons and holes have the same relaxation time. At 600 K they hold only for a perfect crystal, since a real one's defects can outnumber so few carriers. At 300 K the gap is too wide for the sums to give them.", "The highest power factor is sought among the dopings of 10¹⁷ to 10²¹ per cm³ that give the coefficient the carriers' own sign, and leave the Fermi level within 0.5 eV of the gap. At 600 and 900 K it is still rising at one of those limits. At 300 K its coefficient is under 100 μV/K in size, so the carriers' own conduction of heat would leave a poor thermoelectric.", "The remaining notes are on the crystal's structure and ground state.", "Without spin–orbit coupling, a narrow gap in r²SCAN of a compound of Sb, Te, Hg or Tl can be too wide as well as too narrow."]}, "run_times": {"this_property": ["r²SCAN+SOC single point with band energies, 10 runs (12 atoms, 96 k-points): from 13 s (bands at 9 k-points) to 40 s (bands at 98 k-points) on 16 vCPUs (AMD EPYC), summing to 4.8 min.", "Gaussian-process model of a hybrid's correction to the bands, 4 runs: 2 to 3 s each on 4 vCPUs (Intel Xeon), summing to 9 s.", "HSE06+SOC single point with band energies, 3 runs (12 atoms, 20 k-points, light settings): from 88 s (bands at 12 k-points) to 2.1 min (bands at 18 k-points) on 16 vCPUs, summing to 5.2 min.", "BoltzTraP2, band interpolation and Boltzmann transport (12 atoms, 8 bands, 576 irreducible k-points): 6 s on 4 vCPUs (Intel Xeon).", "BoltzTraP2, band interpolation and search for valleys (12 atoms, 8 bands, 576 irreducible k-points): 5 s on 4 vCPUs (Intel Xeon).", "Together these used 2.7 vCPU-hours."]}}